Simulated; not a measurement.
{"formula": "CeIrIn5", "space_group": "P4/mmm", "property": "electric field gradients and quadrupole couplings", "method": {"name": "r²SCAN", "program": "dft", "known_error": "In our tests on 74 crystals, none a known magnet or with a U, 83 quadrupole couplings lay typically 10% from the measured ones, but small ones can be far off, and in four salts with nearly degenerate d orbitals Fe's Mössbauer splittings were mostly 1.6 to 3 times too large."}, "notes": ["Spin–orbit coupling is left out, which can move the gradients at and beside Ce, Ir and In. In our tests it moved some heavy elements' by next to nothing, and Bi's in Bi₂Se₃ by over half.", "The gradients are those of the magnetic state, whose order, uneven filling of the orbitals or slight distortion can give a site a gradient or an asymmetry that the structure's symmetry forbids.", "The remaining notes are on the crystal's structure and ground state.", "r²SCAN leaves the 4f electron of trivalent Ce at the Fermi level, which can make an insulator a metal. A partly filled 4f shell has several states in r²SCAN, and a calculation can end in one that is up to 0.1 eV per atom above the lowest.", "r²SCAN can give a metal moments that are too large, or that the real one lacks, and can choose the wrong order."], "caution": "Some of these results are doubtful; see the notes after them.", "structure": {"cell": {"a": 4.698, "c": 7.506}, "sites": [["Ce", "1a", 0, 0, 0], ["Ir", "1b", 0, 0, 0.5], ["In", "1c", 0.5, 0.5, 0], ["In", "4i", 0, 0.5, 0.3042]], "relaxed_in": "r²SCAN", "starting_structure": "a calculated one from the Materials Project"}, "values": {"sites": null}, "ground_state": {"method": "r²SCAN", "program": "dft", "energy_above_hull_meV_per_atom": 0, "magnetic_order": "antiferromagnetic"}, "notes_on_the_results": {"notes": ["The gradients are for atoms at rest. Vzz is the tensor's principal value of largest size, in 10²¹ V/m², and η its asymmetry. C_Q is the size of eQVzz/h, for ¹⁹¹Ir, which has spin 3/2 and Q = +816 mb (Stone, IAEA, INDC(NDS)-0833, 2021). A site's number counts its element's sites in the structure's order. None is given as a value, since a gradient at Ir didn't settle.", "The gradient at Ir didn't settle, since its Vzz of about +0.14 changes by 0.27 on a coarser mesh of k-points.", "Vzz at other sites: Ce −1.27, In1 +7.99, In2 +24.0. Vzz at Ce is unsure, since the f shell may be partly filled, and this calculation can't be relied on for which of its orbitals are filled.", "At another element's site that isn't called unsure, a coarser mesh of k-points may change the gradient by up to a quarter, or by 0.04 × 10²¹ V/m² where it is small."]}, "run_times": {"this_property": ["r²SCAN single point with electric field gradients, 2 runs (14 atoms, spin-polarised, 800 eV cutoff): 2.2 min (256 k-points) and 2.8 min (600 k-points) on 16 vCPUs (AMD EPYC)."]}}